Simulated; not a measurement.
{"formula": "LaMn4O(BO3)3", "space_group": "Cm", "property": "orbital make-up of the electronic states", "method": {"name": "r²SCAN+U (U = 1.7 eV on Mn), with Löwdin's projections of the states", "program": "our DFT code", "known_error": "In our tests on eleven compounds of Cr to Ni, VASP's U, which acts on other orbitals than our DFT code's, gave the d states 1 to 9 points more of the valence edge, in one made the lowest empty state another band's, and moved the d states' centre up by up to 0.4 eV and the anion's p down by up to 0.6 in the five where those were compared, while another choice of orbitals often changes a share by 10 to 60% of itself."}, "notes": ["Our DFT code projects the states on free atoms' orbitals, made orthogonal by Löwdin's method, and our own script averages over energy, so counts and shares are approximate.", "A shell's centre is the mean energy of the middle 80% of its filled states, over all its element's atoms, and its marks are the means around their 10% and 90% points. Its count includes its share of the bonds, so a formally empty shell has one too.", "What a shell has below the lowest energy that is counted, as in the 2s bands of N, O and F, is left out, so its count can be short.", "Energies are from the valence-band top, and states are counted down to −12 eV. A shell may have gaps between its marks, so its centre is a mean and needn't be a level. Weight in a distant band can pull a mark far out, and the centre too.", "The U lowers the filled states of the shell that it acts on and raises the empty ones, so these figures depend on its size.", "The shares of the highest filled and the lowest empty state are means over any states that are degenerate with them. Those within 0.3 eV can differ, since a flatter band nearby can outweigh that state.", "The d shell of La is wide enough to take in part of the neighbours' states, so its weight in the filled states can be too high.", "The f shell of La is empty in the free atom, so its count is mixed in from other states, and its weight in the filled states depends much on the projection.", "The remaining notes are on the crystal's structure and ground state.", "In our tests on oxides of divalent Mn or Ni, the gap in r²SCAN with a U was mostly too narrow, by up to 1.8 eV.", "r²SCAN+U can choose the wrong magnetic order, or give one to a crystal that really has none."], "caution": "Some of these results are doubtful; see the notes after them.", "values": {"filled_shells": {"La 5d": {"electrons_per_atom": 1.1, "centre_eV": -3.97, "lower_mark_eV": -6.5, "upper_mark_eV": -1.6}, "La 4f": {"electrons_per_atom": 0.2, "centre_eV": -2.76, "lower_mark_eV": -5.4, "upper_mark_eV": -1.1}, "Mn 3d": {"electrons_per_atom": 5.2, "centre_eV": -2.59, "lower_mark_eV": -4.9, "upper_mark_eV": -0.7}, "B 2p": {"electrons_per_atom": 1.1, "centre_eV": -5.87, "lower_mark_eV": -6.7, "upper_mark_eV": -3.6}, "O 2p": {"electrons_per_atom": 5.0, "centre_eV": -4.05, "lower_mark_eV": -6.9, "upper_mark_eV": -1.5}}, "shares_within_0.3_eV_of_the_valence_band_top_percent": {"Mn 3d": 51, "O 2p": 42, "La 5d": 2, "B 2p": 1, "La 4f": 1, "the rest": 4}, "shares_within_0.3_eV_of_the_conduction_band_bottom_percent": {"La 5d": 17, "Mn 3d": 7, "O 2p": 4, "La 4f": 1, "B 2p": 1, "the rest": 70}, "shares_of_the_highest_filled_state_percent": {"Mn 3d": 50, "O 2p": 43, "La 5d": 2, "B 2p": 1, "the rest": 3}, "shares_of_the_lowest_empty_state_percent": {"La 5d": 13, "Mn 3d": 5, "O 2p": 2, "La 4f": 1, "B 2p": 1, "the rest": 79}}, "structure": {"cell": {"a": 7.816, "b": 15.512, "c": 3.447, "beta": 100.25}, "sites": [["La", "2a", -0.0022, 0, -0.0017], ["Mn", "4b", 0.1557, 0.3845, 0.3476], ["Mn", "4b", 0.2968, 0.1783, 0.6775], ["B", "2a", 0.3994, 0, 0.7248], ["B", "4b", 0.4762, 0.3011, 0.1058], ["O", "2a", 0.2223, 0, 0.6032], ["O", "2a", 0.799, 0, 0.4152], ["O", "4b", 0.129, 0.1532, 0.1115], ["O", "4b", 0.3212, 0.3353, 0.9133], ["O", "4b", 0.478, 0.2235, 0.2974], ["O", "4b", 0.4852, 0.0776, 0.7835]], "relaxed_in": "r²SCAN+U (U = 1.7 eV on Mn)", "starting_structure": "a calculated one from the Open Quantum Materials Database"}, "ground_state": {"method": "r²SCAN+U", "program": "our DFT code", "energy_above_hull_meV_per_atom": 40, "magnetic_order": "antiferromagnetic"}, "notes_on_the_results": {"notes": ["The rest of the states lies in shells that aren't named, such as most elements' outer s, or in no orbital, as between the atoms. At the conduction-band bottom it is so large that the named shells are a poor description. Most metals' empty p shells aren't projected on, so their neighbours' counts and shares take in part of that weight."]}, "run_times": {"this_property": ["Our DFT code, r²SCAN+U single point with density of states (18 atoms, 128 k-points, 1,024-point k-mesh for the density of states, spin-polarised): 3.7 min on 16 vCPUs (AMD EPYC)."]}}